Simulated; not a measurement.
{"material": "Ba(110) on N-ended Ta₂N(11−21) (ε-Fe₂N structure)", "family": "metal films on conducting carbides and nitrides", "design": {"metal": "Ba(110)", "substrate": "Ta2N(11-21):N"}, "interface": "Ba(110) on N-ended Ta₂N(11−21) (ε-Fe₂N structure)", "metal_structure": "bcc", "model": "A clean film on a clean face, at 0 K. It is strained to a common cell with at least six of its atoms to a layer, and never to a smaller one or a multiple of that, even where the two lattices match, so it usually meets the face at many different sites. The work of adhesion is the work to part them, or twice the metal's surface energy if that is less. The contact angle follows from it by the Young–Dupré equation.", "method": "r²SCAN+rVV10 with PAW at 450 eV, in the DFT code. The learned potential PET-MAD searched for the face's reconstruction and the film's placing, and DFT relaxed the lowest that it found, with the ceramic's lower half held and the film's outer layers rigid. There is no dipole correction. Each material's crystal and surface energy, and an insulator's band edges, were calculated once beforehand, and aren't among this design's timed runs.", "check_against_measurements": {"summary": "The work of adhesion was compared with published wetting, mostly read at second hand (Samsonov 1980, Xiao 1996, Nicholas 1998, Frage 2002, and others). Nearly all is of liquid drops, whose works were divided by 0.78, the median ratio of the liquids' measured tensions to the calculated surface energies. Only six pairs on these crystals were scored, too few for a verdict. Changes between Ag, Cu, Co and Ni on TiN were 0.89 J/m² off, against 1.68 for predicting none. The one change of substrate was 2.7 J/m² off, against a single doubtful angle for Co on ZrN, so the least change is supported only for a change of metal. On TiN and TiC, Ag, Cu, Co and Sn came out 0.5 to 1.2 J/m² too high. Pairs that reacted in the laboratory or were disputed were left out, though some are allowed here, such as Co on TiC. The angle was not scored, and the height is unchecked. Those six are all on the rock salt structure. Two that were found later, Cu on Mo₂C and Ag on Ti₂SnC, were missed by 0.1 and 0.2 J/m². The second was calculated to wet fully, so its value is just twice silver's surface energy. The other structures are unchecked, as are films of Sb, Bi and compounds.", "properties": {"work of adhesion": {"bar": "missed, with an error in a change of 1.30 J/m² where at most 0.45 was allowed, on 4 independent changes where 8 were needed", "least_change_taken_as_resolved": "1.5 J/m²"}}}, "warnings": ["This face's ending names its highest atoms, or an ionic crystal's highest cation, which needn't make up its whole outer plane.", "To fit the cell, the film is strained by over 7% in one direction, far more than a thick film would hold. The work to part is that strained film's, while the metal's surface energy, which sets the contact angle and caps the work of adhesion, is the unstrained one."], "work_of_adhesion_J_per_m2": 0.8, "work_to_part_J_per_m2": 1.56, "work_to_part_before_sides_relax_J_per_m2": 1.92, "work_to_part_by_PET_MAD_J_per_m2": 1.39, "given_back_as_sides_relax_J_per_m2": {"film": 0.14, "ceramic": 0.22}, "contact_angle_degrees": 0, "metal_surface_energy_J_per_m2": 0.4, "ceramic_surface_energy_mean_of_both_faces_J_per_m2": 2.89, "first_layer_above_highest_ceramic_atom_angstrom": 1.73, "first_layer_to_nearest_ceramic_atom": {"Ba–Ta": {"least_angstrom": 3.2, "mean_angstrom": 3.31, "film_atoms": 6, "film_atoms_near_the_least": 6, "near_means_within_angstrom": 0.35}, "Ba–N": {"least_angstrom": 2.64, "mean_angstrom": 2.86, "film_atoms": 6, "film_atoms_near_the_least": 5, "near_means_within_angstrom": 0.35}}, "in_the_top_angstrom_of_a_cell_of_the_bare_face": "4 N and 3 Ta", "area_angstrom2": 102.1, "film_principal_strains": [0.0539, -0.0898], "angle_as_laid_between_film_shortest_in_plane_bond_and_face_shortest_repeat_degrees": 17.0, "k_mesh": [3, 2, 1], "crystals": ["Ta₂N is indexed in P-31m, with a = 5.279 Å, c = 4.921 Å, as DFT relaxed it. It started from the Materials Project's entry mp-1079438, which PET-MAD relaxed first."], "structure_relaxed_by_PET_MAD": {"cell_angstrom": [[-5.792, 7.075, 0.0], [-8.641, -7.075, 0.0], [0.0, 0.0, 32.105]], "elements": ["Ta", "Ta", "Ta", "Ta", "Ta", "Ta", "N", "N", "Ta", "Ta", "Ta", "Ta", "Ta", "Ta", "N", "N", "N", "N", "Ta", "Ta", "Ta", "Ta", "Ta", "Ta", "N", "N", "Ta", "Ta", "Ta", "Ta", "Ta", "Ta", "N", "N", "N", "N", "Ta", "Ta", "Ta", "Ta", "Ta", "Ta", "N", "N", "Ta", "Ta", "Ta", "Ta", "Ta", "Ta", "N", "N", "N", "N", "Ta", "Ta", "Ta", "Ta", "Ta", "Ta", "N", "N", "Ta", "Ta", "Ta", "Ta", "Ta", "Ta", "N", "N", "N", "N", "Ba", "Ba", "Ba", "Ba", "Ba", "Ba", "Ba", "Ba", "Ba", "Ba", "Ba", "Ba", "Ba", "Ba", "Ba", "Ba", "Ba", "Ba", "Ba", "Ba", "Ba", "Ba", "Ba", "Ba"], "positions_angstrom": [[-10.752, -2.985, 5.674], [-9.327, 4.09, 5.674], [-12.839, -0.51, 5.656], [-5.622, -0.51, 5.656], [-8.921, -5.29, 5.663], [-7.496, 1.785, 5.663], [-5.354, 1.575, 5.519], [-6.779, -5.5, 5.519], [-5.172, 3.654, 5.948], [-6.596, -3.421, 5.948], [-3.223, 1.327, 5.938], [-10.44, 1.327, 5.938], [-8.438, -1.02, 5.875], [-7.014, 6.055, 5.875], [-8.677, -3.132, 5.5], [-7.253, 3.943, 5.5], [-12.303, -2.165, 6.831], [-5.086, -2.165, 6.831], [-5.487, 1.43, 7.822], [-6.912, -5.645, 7.822], [-8.816, -3.296, 7.852], [-7.391, 3.779, 7.852], [-10.763, -0.922, 7.803], [-3.546, -0.922, 7.803], [-8.65, -1.154, 7.96], [-1.434, -1.154, 7.96], [-1.248, 0.986, 8.215], [-8.465, 0.986, 8.215], [-5.119, 5.686, 8.199], [-6.543, -1.389, 8.199], [-3.157, 3.332, 8.212], [-4.582, -3.743, 8.212], [-12.25, -0.181, 9.187], [-5.033, -0.181, 9.187], [-8.388, -4.898, 9.187], [-6.963, 2.177, 9.187], [-8.807, -1.284, 10.125], [-1.576, -1.275, 10.142], [-3.581, 1.09, 10.195], [-10.779, 1.083, 10.145], [-5.516, 3.404, 10.21], [-6.913, -3.688, 10.141], [-3.381, 3.182, 10.407], [-4.787, -3.889, 10.362], [-11.788, -1.806, 10.531], [-4.548, -1.793, 10.52], [-9.873, -4.179, 10.591], [-8.456, 2.868, 10.608], [-6.535, 0.549, 10.533], [-13.776, 0.521, 10.517], [-8.194, -2.85, 13.693], [-6.862, 4.164, 13.851], [-10.236, -0.505, 11.442], [-3.017, -0.503, 11.496], [-3.499, 2.988, 12.559], [-10.769, 2.98, 12.493], [-5.46, 5.349, 12.691], [-6.883, -1.728, 12.406], [-1.542, 0.666, 12.496], [-8.785, 0.646, 12.519], [-6.642, 0.362, 12.774], [-13.878, 0.423, 12.775], [-6.403, 2.482, 12.764], [-7.807, -4.546, 12.674], [-4.51, 0.153, 12.896], [-11.786, 0.168, 12.716], [-9.843, -2.156, 12.755], [-8.44, 4.849, 12.733], [-2.974, 1.428, 13.84], [-10.316, 1.412, 13.727], [-12.02, -1.978, 12.874], [-4.824, -2.008, 12.823], [-16.443, -0.683, 15.604], [-19.305, 2.912, 15.691], [-21.285, -1.124, 15.501], [-24.067, -4.217, 15.595], [-17.599, -4.33, 15.543], [-26.045, -0.097, 15.796], [-14.181, -0.229, 19.422], [-17.034, 3.45, 19.603], [-18.916, -0.17, 19.462], [-20.732, -3.879, 19.322], [-21.823, 3.329, 19.616], [-23.597, -0.284, 19.431], [-16.501, -0.246, 23.063], [-19.397, 3.291, 23.063], [-21.312, -0.246, 23.063], [-23.227, -3.783, 23.063], [-18.416, -3.783, 23.063], [-26.123, -0.246, 23.063], [-14.095, -0.246, 26.605], [-16.991, 3.291, 26.605], [-18.906, -0.246, 26.605], [-20.821, -3.784, 26.605], [-21.802, 3.291, 26.605], [-23.717, -0.246, 26.605]]}, "structure_relaxed_by_DFT": {"cell_angstrom": [[-5.792, 7.075, 0.0], [-8.641, -7.075, 0.0], [0.0, 0.0, 32.105]], "elements": ["Ta", "Ta", "Ta", "Ta", "Ta", "Ta", "N", "N", "Ta", "Ta", "Ta", "Ta", "Ta", "Ta", "N", "N", "N", "N", "Ta", "Ta", "Ta", "Ta", "Ta", "Ta", "N", "N", "Ta", "Ta", "Ta", "Ta", "Ta", "Ta", "N", "N", "N", "N", "Ta", "Ta", "Ta", "Ta", "Ta", "Ta", "N", "N", "Ta", "Ta", "Ta", "Ta", "Ta", "Ta", "N", "N", "N", "N", "Ta", "Ta", "Ta", "Ta", "Ta", "Ta", "N", "N", "Ta", "Ta", "Ta", "Ta", "Ta", "Ta", "N", "N", "N", "N", "Ba", "Ba", "Ba", "Ba", "Ba", "Ba", "Ba", "Ba", "Ba", "Ba", "Ba", "Ba", "Ba", "Ba", "Ba", "Ba", "Ba", "Ba", "Ba", "Ba", "Ba", "Ba", "Ba", "Ba"], "positions_angstrom": [[-10.752, -2.985, 5.674], [-9.327, 4.09, 5.674], [-12.839, -0.51, 5.656], [-5.622, -0.51, 5.656], [-8.921, -5.29, 5.663], [-7.496, 1.785, 5.663], [-5.354, 1.575, 5.519], [-6.779, -5.5, 5.519], [-5.172, 3.654, 5.948], [-6.596, -3.421, 5.948], [-3.223, 1.327, 5.938], [-10.44, 1.327, 5.938], [-8.438, -1.02, 5.875], [-7.014, 6.055, 5.875], [-8.677, -3.132, 5.5], [-7.253, 3.943, 5.5], [-12.303, -2.165, 6.831], [-5.086, -2.165, 6.831], [-5.487, 1.43, 7.822], [-6.912, -5.645, 7.822], [-8.816, -3.296, 7.852], [-7.391, 3.779, 7.852], [-10.763, -0.922, 7.803], [-3.546, -0.922, 7.803], [-8.65, -1.154, 7.96], [-1.434, -1.154, 7.96], [-1.248, 0.986, 8.215], [-8.465, 0.986, 8.215], [-5.119, 5.686, 8.199], [-6.543, -1.389, 8.199], [-3.157, 3.332, 8.212], [-4.582, -3.743, 8.212], [-12.25, -0.181, 9.187], [-5.033, -0.181, 9.187], [-8.388, -4.898, 9.187], [-6.963, 2.177, 9.187], [-8.828, -1.296, 10.138], [-1.593, -1.3, 10.115], [-3.568, 1.093, 10.172], [-10.767, 1.065, 10.139], [-5.514, 3.411, 10.248], [-6.912, -3.688, 10.123], [-3.392, 3.193, 10.443], [-4.789, -3.893, 10.365], [-11.809, -1.782, 10.554], [-4.567, -1.786, 10.507], [-9.888, -4.145, 10.56], [-8.465, 2.853, 10.591], [-6.522, 0.565, 10.539], [-13.775, 0.525, 10.498], [-8.116, -2.774, 13.657], [-6.832, 4.219, 13.846], [-10.263, -0.496, 11.468], [-3.041, -0.523, 11.456], [-3.439, 3.008, 12.6], [-10.789, 2.995, 12.455], [-5.454, 5.379, 12.716], [-6.878, -1.69, 12.362], [-1.573, 0.665, 12.393], [-8.798, 0.698, 12.514], [-6.647, 0.369, 12.765], [-13.925, 0.464, 12.768], [-6.403, 2.491, 12.796], [-7.871, -4.487, 12.584], [-4.525, 0.161, 12.861], [-11.844, 0.25, 12.713], [-9.828, -2.127, 12.775], [-8.388, 4.799, 12.64], [-2.921, 1.343, 13.804], [-10.368, 1.423, 13.703], [-12.027, -1.911, 12.885], [-4.788, -2.034, 12.837], [-16.49, -0.729, 15.569], [-19.214, 2.917, 15.681], [-21.461, -0.87, 15.49], [-23.768, -4.483, 15.499], [-17.721, -4.204, 15.492], [-25.671, -0.547, 15.747], [-14.05, -0.371, 19.353], [-16.902, 3.258, 19.488], [-18.826, -0.308, 19.299], [-20.701, -3.929, 19.214], [-21.741, 3.136, 19.502], [-23.576, -0.378, 19.445], [-16.44, -0.272, 22.978], [-19.336, 3.266, 22.978], [-21.251, -0.272, 22.978], [-23.166, -3.809, 22.978], [-18.354, -3.809, 22.978], [-26.062, -0.272, 22.978], [-14.034, -0.272, 26.519], [-16.93, 3.266, 26.519], [-18.845, -0.272, 26.519], [-20.76, -3.809, 26.519], [-21.741, 3.266, 26.519], [-23.656, -0.272, 26.519]]}, "work_of_adhesion_is_capped": "The calculated work to part is larger than the metal's own work of cohesion, so the work of adhesion is the latter. The work to part is the interface's, and a margin of under about 0.1 J/m² doesn't settle which would break first.", "notes_on_the_results": {"warnings": ["The ceramic's top, from which the height is taken, is at its highest N, and 0.24 Å above the bare face's. Of the atoms in its outer 1 Å, 3 of 8 N have risen by 0.10 to 0.24 Å and 3 of 7 Ta have risen by 0.11 to 0.12 Å. The rest have kept their heights within 0.1 Å."]}, "run_times": ["search of a film's placings with PET-MAD (96 atoms): 121 s on 16 vCPUs (AMD EPYC).", "r²SCAN+rVV10 relaxation of a slab, 5 runs (24 to 96 atoms): 50 to 404 s each on 16 vCPUs (AMD EPYC, Intel Xeon)."]}